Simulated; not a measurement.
{"material": "α-FeSi₂ on AlN(000-1)", "family": "contacts to nitride semiconductors", "design": {"semiconductor": "AlN", "face": "(000-1)", "contact": "alpha-FeSi2"}, "name": "α-FeSi₂ on AlN(000-1)", "semiconductor": "AlN", "semiconductor_face": "(000-1)", "contact": "alpha-FeSi2", "contact_structure": "tetragonal", "contact_space_group": "P4/mmm", "spin": "none, so any magnetic order is left out", "terminating_element": null, "segregated_element": null, "method": "Periodic cells of alternating semiconductor and contact, each with two interfaces and its own orientation of the contact, which takes the strain. The learned potential PET-MAD chose each cell's endings and arrangement. Our DFT code then relaxed all but the semiconductor's middle in r²SCAN (PAW, 480 eV). A barrier joins r²SCAN's Fermi level to the bulk's HSE06 band edges through the electrostatic potential in that middle, with spin–orbit coupling in the valence edge. It is the named face's, and the interface energy is the mean of that face's and the opposite one's. The interface energy is against the bulk semiconductor and the strained contact, whose strain energy is the learned potential's, at the chemical potentials given, which are in the middle of any range that is left free, and against the pure element for any added atoms. That with no reservoir has each cell at the potentials that favour it least, of those that the two crystals allow. A relaxation has settled once its forces are under 0.12 eV/Å and the next step promises under 0.03 eV, or once they are under 0.35 eV/Å and two steps have gained under 0.03 eV.", "check_against_measurements": {"summary": "This method failed its comparison with measurements on such contacts. Against published electron barriers of 13 contacts on GaN and AlN, it was 1.16 eV off (root mean square), though studies of n-type and p-type layers differ by more than that among themselves. Within one study, the difference between two contacts was 1.00 eV off, which is worse than the 0.42 eV of predicting none. AlGaN₂, BN, most compounds and interface energies are unchecked. That comparison came before the search was made to favour stoichiometric faces, and a rerun of most of its cases was still worse than predicting none. The calculated gaps of GaN and AlN are 3.15 and 5.61 eV, against a measured 3.43 (Liu et al., MRS Proceedings) and 6.02 (Physical Review B 82, 075208, 2010). So these values are this method's, and aren't known to be a real contact's.", "properties": {}}, "notes": ["on this polar face the barrier is rough, as the potential's slope in the semiconductor's middle is followed in a straight line to the face", "every interface is clean and at 0 K; the search lets the outer 3 to 4 Å of each crystal mix, which for a reactive metal can take up most or all of the contact, as that may be only 11 Å thick", "the search is short and can miss the lowest arrangement, and the barriers have no image lowering or band bending", "the k-mesh is shifted to leave out the zone's centre, so states at a band's very edge aren't sampled; a negative barrier means that the Fermi level lies in the band, and its size is rough", "VASP supplied the band edges' small steps from the k-mesh to the true extrema, and the spin–orbit shift", "in choosing the cells, any more or less N than a stoichiometric face has was priced at whichever end of the semiconductor's range of chemical potentials favours it least", "the search could add or remove outer atoms, so the element that meets the contact needn't be the one that usually ends this face"], "electron_barrier_eV": 0.51, "hole_barrier_eV": 5.1, "hse06_band_gap_eV": 5.61, "interface_energy_J_per_m2": 1.67, "interface_energy_with_no_reservoir_J_per_m2": 1.78, "values_are": "means over the cells", "cells_without_a_result": 0, "barrier_standard_error_eV": 0.16, "barrier_standard_error_is": "from the 0.27 eV by which such a contact's cells usually scatter", "chemical_potentials_against_the_elements_eV": {"Al": -1.63, "N": -1.63, "Fe": -0.32, "Si": -0.16}, "cells": [{"contact_face": "(001)", "contact_strains_percent": [1.3, 0.2], "area_angstrom2": 58.5, "formula": "Al63Fe26N63Si47", "electron_barrier_eV": 0.28, "hole_barrier_eV": 5.33, "interface_energy_J_per_m2": 1.68, "rough_electron_barrier_at_the_opposite_face_eV": 2.17, "k_mesh": [6, 4, 1], "largest_force_eV_per_angstrom": 0.037, "relaxation_settled": true, "thickest_mixed_layer_angstrom": 0.0, "contact_atoms": 73, "contact_atoms_over_3.6_angstrom_from_the_semiconductors": 48, "structure_from_the_learned_potential": {"lattice_angstrom": [[4.659, 2.69, 0.0], [-7.765, 8.069, 0.0], [-0.029, -2.492, 37.955]], "species": ["Si", "Si", "Si", "Si", "Si", "Si", "Si", "Si", "Fe", "Fe", "Fe", "Fe", "Fe", "Fe", "Fe", "Fe", "Si", "Si", "Si", "Si", "Si", "Si", "Si", "Si", "Fe", "Fe", "Al", "Al", "Al", "Al", "Al", "Al", "Al", "N", "N", "N", "N", "N", "N", "N", "Al", "Al", "Al", "Al", "Al", "Al", "Al", "N", "N", "N", "N", "N", "N", "N", "Al", "Al", "Al", "Al", "Al", "Al", "Al", "N", "N", "N", "N", "N", "N", "N", "Al", "Al", "Al", "Al", "Al", "Al", "Al", "N", "N", "N", "N", "N", "N", "N", "Al", "Al", "Al", "Al", "Al", "Al", "Al", "N", "N", "N", "N", "N", "N", "N", "Al", "Al", "Al", "Al", "Al", "Al", "Al", "N", "N", "N", "N", "N", "N", "N", "Al", "Al", "Al", "Al", "Al", "Al", "Al", "N", "N", "N", "N", "N", "N", "N", "Al", "Al", "Al", "Al", "Al", "Al", "Al", "N", "N", "N", "N", "N", "N", "N", "Al", "Al", "Al", "Al", "Al", "Al", "Al", "N", "N", "N", "N", "N", "N", "N", "Si", "Si", "Si", "Si", "Si", "Si", "Si", "Fe", "Fe", "Fe", "Fe", "Fe", "Fe", "Fe", "Fe", "Si", "Si", "Si", "Si", "Si", "Si", "Si", "Si", "Si", "Si", "Si", "Si", "Si", "Si", "Si", "Si", "Fe", "Fe", "Fe", "Fe", "Fe", "Fe", "Fe", "Fe", "Si", "Si", "Si", "Si", "Si", "Si", "Si", "Si"], "cartesian_positions_angstrom": [[-2.82, 5.541, -15.743], [-0.448, 6.91, -15.736], [-4.174, 7.918, -15.713], [-1.443, 3.183, -15.715], [-1.837, 9.273, -15.708], [0.9, 4.53, -15.709], [-0.089, 0.844, -15.698], [2.242, 2.187, -15.698], [-2.313, 7.405, -14.45], [-0.956, 5.052, -14.449], [-4.649, 6.078, -14.405], [-3.273, 3.693, -14.403], [2.748, 3.999, -14.391], [-6.033, 8.449, -14.39], [-3.683, 9.749, -14.287], [0.389, 2.694, -14.29], [-1.799, 9.218, -12.969], [0.869, 4.59, -12.968], [-4.172, 7.909, -12.958], [-1.45, 3.189, -12.957], [-2.745, 5.588, -12.954], [-0.486, 6.893, -12.948], [2.198, 2.242, -12.806], [-0.067, 0.789, -12.805], [-4.63, 6.094, -11.773], [-3.252, 3.702, -11.774], [0.004, 0.065, -10.286], [1.611, 2.661, -10.285], [-1.546, 2.683, -10.262], [-4.66, 8.076, -10.261], [-1.584, 8.062, -10.204], [-0.021, 5.355, -10.203], [-3.06, 5.404, -10.104], [-3.123, 8.998, -9.706], [0.019, 3.555, -9.704], [-6.193, 8.956, -9.665], [3.107, 3.606, -9.664], [-4.661, 6.282, -9.637], [-3.1, 3.58, -9.638], [-1.536, 6.286, -9.606], [-3.117, 8.983, -7.756], [0.009, 3.568, -7.755], [-6.21, 8.965, -7.749], [3.106, 3.589, -7.748], [-4.666, 6.282, -7.71], [-3.104, 3.576, -7.711], [-1.544, 6.281, -7.693], [-4.655, 8.072, -7.182], [-3.11, 5.376, -7.18], [-0.0, 0.004, -7.184], [-1.548, 2.692, -7.181], [1.558, 2.686, -7.184], [-1.563, 8.081, -7.179], [0.005, 5.364, -7.179], [-4.658, 8.075, -5.261], [-3.108, 5.378, -5.252], [-1.559, 8.077, -5.256], [-1.547, 2.686, -5.26], [0.005, 5.37, -5.255], [0.0, 0.003, -5.266], [1.556, 2.688, -5.266], [1.553, 0.896, -4.691], [-4.66, 6.278, -4.694], [-3.108, 8.969, -4.688], [-3.104, 3.584, -4.694], [-1.551, 6.276, -4.699], [3.105, 3.585, -4.691], [0.002, 3.582, -4.688], [1.553, 0.897, -2.781], [-4.659, 6.276, -2.781], [-3.106, 8.966, -2.781], [-3.106, 3.586, -2.781], [-1.553, 6.276, -2.781], [3.106, 3.586, -2.781], [0.0, 3.586, -2.781], [-4.659, 8.069, -2.193], [-3.106, 5.38, -2.193], [-1.553, 8.069, -2.193], [-1.553, 2.69, -2.193], [0.0, 5.38, -2.193], [0.0, 0.0, -2.193], [1.553, 2.69, -2.193], [-4.659, 8.069, -0.294], [-3.106, 5.38, -0.294], [-1.553, 8.069, -0.294], [-1.553, 2.69, -0.294], [0.0, 5.38, -0.294], [0.0, 0.0, -0.294], [1.553, 2.69, -0.294], [1.553, 0.897, 0.294], [-4.659, 6.276, 0.294], [-3.106, 8.966, 0.294], [-3.106, 3.586, 0.294], [-1.553, 6.276, 0.294], [3.106, 3.586, 0.294], [0.0, 3.586, 0.294], [1.553, 0.897, 2.193], [-4.659, 6.276, 2.193], [-3.106, 8.966, 2.193], [-3.106, 3.586, 2.193], [-1.553, 6.276, 2.193], [3.106, 3.586, 2.193], [0.0, 3.586, 2.193], [-4.659, 8.069, 2.781], [-3.106, 5.38, 2.781], [-1.553, 8.069, 2.781], [-1.553, 2.69, 2.781], [0.0, 5.38, 2.781], [0.0, 0.0, 2.781], [1.553, 2.69, 2.781], [-4.66, 8.069, 4.662], [-3.104, 5.379, 4.661], [-1.551, 8.07, 4.661], [-1.551, 2.691, 4.661], [0.001, 5.381, 4.661], [0.003, 0.001, 4.665], [1.552, 2.689, 4.662], [1.556, 0.898, 5.305], [-4.656, 6.275, 5.292], [-3.108, 8.964, 5.284], [-3.104, 3.584, 5.288], [-1.554, 6.278, 5.288], [3.103, 3.585, 5.284], [0.0, 3.589, 5.292], [3.099, 3.586, 7.149], [-3.111, 8.962, 7.149], [-3.1, 3.58, 7.156], [-1.557, 6.286, 7.156], [-0.005, 3.599, 7.163], [-4.651, 6.267, 7.163], [-6.21, 8.968, 7.184], [4.646, 2.683, 7.783], [-1.558, 8.085, 7.798], [-1.542, 2.678, 7.798], [-0.008, 5.401, 7.803], [-3.092, 5.363, 7.803], [1.543, 2.707, 7.824], [-4.649, 8.052, 7.825], [4.624, 2.669, 9.625], [-1.526, 2.662, 9.654], [-1.563, 8.107, 9.654], [-0.026, 5.448, 9.662], [-3.06, 5.322, 9.662], [1.525, 2.761, 9.686], [-4.612, 8.01, 9.687], [-6.22, 8.962, 10.198], [-1.61, 6.359, 10.312], [-3.063, 3.495, 10.313], [-0.066, 3.681, 10.323], [-4.609, 6.172, 10.322], [-3.122, 8.99, 10.341], [3.119, 3.559, 10.341], [-6.229, 8.959, 11.91], [-0.298, 4.046, 12.106], [-4.41, 5.792, 12.106], [-1.791, 6.637, 12.116], [-2.913, 3.204, 12.116], [-3.18, 9.067, 12.17], [3.155, 3.474, 12.171], [-0.02, 6.27, 13.428], [-2.347, 4.924, 13.43], [2.743, 1.588, 13.485], [0.333, 0.195, 13.49], [1.361, 3.961, 13.531], [-3.657, 7.274, 13.531], [-1.398, 8.576, 13.537], [-1.038, 2.576, 13.54], [-5.537, 7.768, 14.778], [0.85, 2.086, 14.778], [-0.519, 4.454, 14.816], [-4.173, 5.402, 14.816], [-1.859, 6.768, 14.84], [-2.838, 3.085, 14.842], [-3.222, 9.136, 14.87], [3.19, 3.408, 14.871], [-1.857, 6.759, 17.169], [-3.22, 9.119, 17.178], [3.188, 3.4, 17.178], [-2.836, 3.077, 17.17], [-4.187, 5.416, 17.157], [-5.549, 7.774, 17.138], [0.86, 2.055, 17.138], [-0.507, 4.419, 17.157], [-1.375, 8.618, 18.539], [-7.389, 8.28, 18.536], [-0.984, 2.564, 18.536], [-2.348, 4.921, 18.546], [-3.707, 7.27, 18.532], [-5.065, 9.62, 18.544], [1.341, 3.906, 18.528], [-0.018, 6.266, 18.538], [-1.868, 6.78, 19.913], [-3.22, 9.122, 19.915], [3.192, 3.4, 19.907], [-2.83, 3.066, 19.897], [-4.195, 5.434, 19.911], [-5.549, 7.776, 19.915], [0.86, 2.056, 19.909], [-0.498, 4.415, 19.9]]}, "structure_relaxed_in_r2scan": {"lattice_angstrom": [[4.659, 2.69, 0.0], [-7.765, 8.069, 0.0], [-0.039, -2.488, 37.983]], "species": ["Si", "Si", "Si", "Si", "Si", "Si", "Si", "Si", "Fe", "Fe", "Fe", "Fe", "Fe", "Fe", "Fe", "Fe", "Si", "Si", "Si", "Si", "Si", "Si", "Si", "Si", "Fe", "Fe", "Al", "Al", "Al", "Al", "Al", "Al", "Al", "N", "N", "N", "N", "N", "N", "N", "Al", "Al", "Al", "Al", "Al", "Al", "Al", "N", "N", "N", "N", "N", "N", "N", "Al", "Al", "Al", "Al", "Al", "Al", "Al", "N", "N", "N", "N", "N", "N", "N", "Al", "Al", "Al", "Al", "Al", "Al", "Al", "N", "N", "N", "N", "N", "N", "N", "Al", "Al", "Al", "Al", "Al", "Al", "Al", "N", "N", "N", "N", "N", "N", "N", "Al", "Al", "Al", "Al", "Al", "Al", "Al", "N", "N", "N", "N", "N", "N", "N", "Al", "Al", "Al", "Al", "Al", "Al", "Al", "N", "N", "N", "N", "N", "N", "N", "Al", "Al", "Al", "Al", "Al", "Al", "Al", "N", "N", "N", "N", "N", "N", "N", "Al", "Al", "Al", "Al", "Al", "Al", "Al", "N", "N", "N", "N", "N", "N", "N", "Si", "Si", "Si", "Si", "Si", "Si", "Si", "Fe", "Fe", "Fe", "Fe", "Fe", "Fe", "Fe", "Fe", "Si", "Si", "Si", "Si", "Si", "Si", "Si", "Si", "Si", "Si", "Si", "Si", "Si", "Si", "Si", "Si", "Fe", "Fe", "Fe", "Fe", "Fe", "Fe", "Fe", "Fe", "Si", "Si", "Si", "Si", "Si", "Si", "Si", "Si"], "cartesian_positions_angstrom": [[-2.817, 5.545, -15.744], [-0.461, 6.906, -15.741], [-4.174, 7.921, -15.716], [-1.44, 3.183, -15.717], [-1.845, 9.269, -15.714], [0.892, 4.528, -15.716], [-0.092, 0.845, -15.701], [2.239, 2.187, -15.702], [-2.31, 7.391, -14.427], [-0.966, 5.062, -14.426], [-4.652, 6.069, -14.401], [-3.283, 3.695, -14.401], [2.744, 3.998, -14.366], [-6.035, 8.446, -14.365], [-3.672, 9.728, -14.28], [0.376, 2.715, -14.282], [-1.823, 9.232, -12.964], [0.872, 4.564, -12.964], [-4.181, 7.927, -12.966], [-1.437, 3.174, -12.967], [-2.774, 5.571, -12.963], [-0.474, 6.899, -12.956], [2.206, 2.22, -12.832], [-0.081, 0.8, -12.833], [-4.648, 6.127, -11.766], [-3.228, 3.671, -11.765], [0.007, 0.073, -10.352], [1.62, 2.659, -10.352], [-1.533, 2.676, -10.298], [-4.66, 8.094, -10.299], [-1.602, 8.069, -10.261], [-0.025, 5.338, -10.262], [-3.053, 5.41, -10.158], [-3.127, 9.011, -9.694], [0.028, 3.546, -9.694], [-6.198, 8.96, -9.661], [3.108, 3.602, -9.661], [-4.662, 6.285, -9.65], [-3.101, 3.58, -9.65], [-1.531, 6.289, -9.615], [-3.117, 8.986, -7.788], [0.012, 3.566, -7.788], [-6.212, 8.965, -7.779], [3.105, 3.587, -7.779], [-4.667, 6.284, -7.764], [-3.104, 3.576, -7.764], [-1.544, 6.281, -7.733], [-4.655, 8.071, -7.17], [-3.112, 5.376, -7.172], [-0.001, 0.006, -7.166], [-1.55, 2.692, -7.17], [1.558, 2.686, -7.166], [-1.562, 8.081, -7.17], [0.006, 5.366, -7.17], [-4.658, 8.073, -5.277], [-3.11, 5.377, -5.274], [-1.558, 8.076, -5.274], [-1.55, 2.689, -5.277], [0.003, 5.372, -5.274], [-0.0, 0.003, -5.277], [1.555, 2.688, -5.277], [1.554, 0.896, -4.673], [-4.66, 6.277, -4.675], [-3.108, 8.968, -4.672], [-3.106, 3.585, -4.675], [-1.553, 6.276, -4.681], [3.106, 3.587, -4.673], [0.001, 3.584, -4.672], [1.553, 0.897, -2.781], [-4.659, 6.276, -2.781], [-3.106, 8.966, -2.781], [-3.106, 3.586, -2.781], [-1.553, 6.276, -2.781], [3.106, 3.586, -2.781], [0.0, 3.586, -2.781], [-4.659, 8.069, -2.193], [-3.106, 5.38, -2.193], [-1.553, 8.069, -2.193], [-1.553, 2.69, -2.193], [0.0, 5.38, -2.193], [0.0, 0.0, -2.193], [1.553, 2.69, -2.193], [-4.659, 8.069, -0.294], [-3.106, 5.38, -0.294], [-1.553, 8.069, -0.294], [-1.553, 2.69, -0.294], [0.0, 5.38, -0.294], [0.0, 0.0, -0.294], [1.553, 2.69, -0.294], [1.553, 0.897, 0.294], [-4.659, 6.276, 0.294], [-3.106, 8.966, 0.294], [-3.106, 3.586, 0.294], [-1.553, 6.276, 0.294], [3.106, 3.586, 0.294], [0.0, 3.586, 0.294], [1.553, 0.897, 2.193], [-4.659, 6.276, 2.193], [-3.106, 8.966, 2.193], [-3.106, 3.586, 2.193], [-1.553, 6.276, 2.193], [3.106, 3.586, 2.193], [0.0, 3.586, 2.193], [-4.659, 8.069, 2.781], [-3.106, 5.38, 2.781], [-1.553, 8.069, 2.781], [-1.553, 2.69, 2.781], [0.0, 5.38, 2.781], [0.0, 0.0, 2.781], [1.553, 2.69, 2.781], [-4.66, 8.07, 4.676], [-3.103, 5.38, 4.674], [-1.551, 8.072, 4.674], [-1.55, 2.69, 4.674], [0.002, 5.382, 4.674], [0.003, 0.002, 4.679], [1.553, 2.689, 4.676], [1.557, 0.899, 5.294], [-4.654, 6.276, 5.278], [-3.108, 8.966, 5.272], [-3.102, 3.585, 5.273], [-1.552, 6.281, 5.273], [3.105, 3.585, 5.272], [0.002, 3.591, 5.278], [3.103, 3.585, 7.161], [-3.109, 8.964, 7.161], [-3.094, 3.579, 7.164], [-1.553, 6.291, 7.164], [-0.001, 3.604, 7.172], [-4.644, 6.267, 7.173], [-6.206, 8.969, 7.2], [4.65, 2.685, 7.757], [-1.554, 8.09, 7.762], [-1.536, 2.679, 7.762], [-0.005, 5.408, 7.769], [-3.084, 5.362, 7.769], [1.544, 2.71, 7.795], [-4.646, 8.052, 7.796], [4.629, 2.673, 9.638], [-1.512, 2.666, 9.655], [-1.553, 8.118, 9.655], [-0.023, 5.46, 9.665], [-3.048, 5.32, 9.666], [1.527, 2.772, 9.699], [-4.6, 8.006, 9.699], [-6.211, 8.967, 10.15], [-1.606, 6.369, 10.249], [-3.052, 3.493, 10.249], [-0.063, 3.695, 10.27], [-4.596, 6.168, 10.27], [-3.113, 8.992, 10.279], [3.125, 3.567, 10.279], [-6.231, 8.956, 11.895], [-0.34, 4.117, 12.11], [-4.368, 5.716, 12.11], [-1.818, 6.662, 12.094], [-2.906, 3.164, 12.094], [-3.178, 9.044, 12.156], [3.137, 3.484, 12.156], [-0.034, 6.243, 13.357], [-2.375, 4.918, 13.353], [2.732, 1.577, 13.456], [0.319, 0.184, 13.44], [1.341, 3.954, 13.518], [-3.669, 7.253, 13.518], [-1.397, 8.55, 13.503], [-1.059, 2.584, 13.504], [-5.554, 7.757, 14.79], [0.835, 2.07, 14.791], [-0.533, 4.431, 14.824], [-4.194, 5.392, 14.824], [-1.869, 6.749, 14.836], [-2.855, 3.076, 14.836], [-3.234, 9.124, 14.849], [3.179, 3.396, 14.849], [-1.873, 6.76, 17.175], [-3.234, 9.118, 17.178], [3.175, 3.396, 17.178], [-2.849, 3.071, 17.175], [-4.204, 5.414, 17.168], [-5.565, 7.773, 17.147], [0.847, 2.05, 17.146], [-0.52, 4.416, 17.168], [-1.392, 8.617, 18.542], [-7.405, 8.276, 18.535], [-0.998, 2.558, 18.539], [-2.362, 4.917, 18.547], [-3.721, 7.268, 18.534], [-5.077, 9.616, 18.546], [1.329, 3.901, 18.538], [-0.032, 6.262, 18.543], [-1.88, 6.774, 19.928], [-3.234, 9.117, 19.931], [3.176, 3.393, 19.924], [-2.842, 3.062, 19.914], [-4.21, 5.426, 19.927], [-5.563, 7.77, 19.93], [0.847, 2.05, 19.924], [-0.515, 4.408, 19.915]]}}, {"contact_face": "(001)", "contact_strains_percent": [0.2, -3.6], "area_angstrom2": 41.8, "formula": "Al45Fe19N45Si35", "electron_barrier_eV": 0.67, "hole_barrier_eV": 4.94, "interface_energy_J_per_m2": 1.61, "rough_electron_barrier_at_the_opposite_face_eV": 2.3, "k_mesh": [6, 4, 1], "largest_force_eV_per_angstrom": 0.092, "relaxation_settled": true, "thickest_mixed_layer_angstrom": 0.0, "contact_atoms": 54, "contact_atoms_over_3.6_angstrom_from_the_semiconductors": 36, "structure_from_the_learned_potential": {"lattice_angstrom": [[4.659, 2.69, 0.0], [-6.212, 5.38, 0.0], [0.598, 1.826, 38.068]], "species": ["Si", "Si", "Si", "Si", "Si", "Si", "Fe", "Fe", "Fe", "Fe", "Fe", "Fe", "Si", "Si", "Si", "Si", "Si", "Si", "Fe", "Al", "Al", "Al", "Al", "Al", "N", "N", "N", "N", "N", "Al", "Al", "Al", "Al", "Al", "N", "N", "N", "N", "N", "Al", "Al", "Al", "Al", "Al", "N", "N", "N", "N", "N", "Al", "Al", "Al", "Al", "Al", "N", "N", "N", "N", "N", "Al", "Al", "Al", "Al", "Al", "N", "N", "N", "N", "N", "Al", "Al", "Al", "Al", "Al", "N", "N", "N", "N", "N", "Al", "Al", "Al", "Al", "Al", "N", "N", "N", "N", "N", "Al", "Al", "Al", "Al", "Al", "N", "N", "N", "N", "N", "Al", "Al", "Al", "Al", "Al", "N", "N", "N", "N", "N", "Si", "Si", "Si", "Si", "Si", "Fe", "Fe", "Fe", "Fe", "Fe", "Fe", "Si", "Si", "Si", "Si", "Si", "Si", "Si", "Si", "Si", "Si", "Si", "Si", "Fe", "Fe", "Fe", "Fe", "Fe", "Fe", "Si", "Si", "Si", "Si", "Si", "Si"], "cartesian_positions_angstrom": [[-2.948, 5.754, -15.76], [1.96, 2.634, -15.76], [-1.651, 3.525, -15.756], [0.679, 4.872, -15.756], [-0.355, 1.299, -15.754], [-0.602, 7.106, -15.754], [-2.428, 7.562, -14.473], [0.141, 3.114, -14.418], [-3.442, 3.942, -14.415], [-4.75, 6.22, -14.4], [2.484, 4.425, -14.315], [-1.137, 5.314, -14.316], [-0.342, 1.281, -12.959], [-0.616, 7.128, -12.956], [1.966, 2.649, -12.946], [-2.933, 5.757, -12.943], [-1.636, 3.49, -12.806], [0.65, 4.906, -12.807], [-4.732, 6.235, -11.758], [0.054, 5.365, -10.269], [-1.538, 2.743, -10.269], [1.543, 2.726, -10.222], [-3.077, 5.352, -10.222], [4.622, 2.667, -10.187], [3.093, 3.618, -9.681], [-1.532, 6.248, -9.679], [-4.656, 6.277, -9.658], [0.006, 3.595, -9.644], [-3.094, 3.586, -9.644], [3.099, 3.6, -7.742], [-1.544, 6.263, -7.741], [-0.002, 3.589, -7.732], [-3.105, 3.583, -7.731], [1.555, 0.897, -7.727], [-1.556, 8.067, -7.201], [-3.106, 5.382, -7.182], [1.556, 2.688, -7.183], [-1.552, 2.691, -7.169], [0.002, 5.379, -7.168], [-3.104, 5.38, -5.261], [-1.551, 2.69, -5.257], [0.002, 5.38, -5.257], [-0.002, -0.001, -5.268], [1.554, 2.69, -5.261], [1.551, 0.894, -4.695], [-3.105, 3.587, -4.688], [-1.554, 6.278, -4.692], [3.107, 3.584, -4.692], [0.002, 3.585, -4.688], [1.553, 0.897, -2.781], [-3.106, 3.586, -2.781], [-1.553, 6.276, -2.781], [3.106, 3.586, -2.781], [0.0, 3.586, -2.781], [-3.106, 5.38, -2.193], [-1.553, 2.69, -2.193], [0.0, 5.38, -2.193], [0.0, 0.0, -2.193], [1.553, 2.69, -2.193], [-3.106, 5.38, -0.294], [-1.553, 2.69, -0.294], [0.0, 5.38, -0.294], [0.0, 0.0, -0.294], [1.553, 2.69, -0.294], [1.553, 0.897, 0.294], [-3.106, 3.586, 0.294], [-1.553, 6.276, 0.294], [3.106, 3.586, 0.294], [0.0, 3.586, 0.294], [1.553, 0.897, 2.193], [-3.106, 3.586, 2.193], [-1.553, 6.276, 2.193], [3.106, 3.586, 2.193], [0.0, 3.586, 2.193], [-3.106, 5.38, 2.781], [-1.553, 2.69, 2.781], [0.0, 5.38, 2.781], [0.0, 0.0, 2.781], [1.553, 2.69, 2.781], [-3.106, 5.383, 4.667], [-1.551, 2.688, 4.662], [-0.001, 5.382, 4.662], [0.0, -0.0, 4.66], [1.557, 2.688, 4.667], [1.545, 0.892, 5.295], [-3.106, 3.588, 5.278], [-1.552, 6.282, 5.297], [3.111, 3.584, 5.297], [0.002, 3.585, 5.278], [0.005, 3.582, 7.144], [-3.108, 3.594, 7.144], [1.537, 0.888, 7.17], [3.113, 3.584, 7.174], [-1.551, 6.284, 7.174], [1.559, 2.683, 7.782], [-3.109, 5.389, 7.782], [0.01, 5.368, 7.783], [-1.559, 2.705, 7.783], [4.648, 2.684, 7.88], [-3.108, 5.407, 9.631], [1.576, 2.674, 9.632], [0.037, 5.339, 9.635], [-1.57, 2.743, 9.636], [-1.567, 8.061, 9.783], [-3.154, 3.656, 10.278], [0.037, 3.511, 10.279], [3.041, 3.676, 10.32], [-1.507, 6.174, 10.321], [-4.648, 6.282, 10.322], [-3.335, 3.928, 12.073], [0.18, 3.222, 12.074], [2.773, 4.096, 12.082], [-1.277, 5.734, 12.084], [1.553, 0.899, 12.146], [0.757, 4.923, 13.387], [-1.574, 3.579, 13.386], [-0.244, 1.365, 13.517], [-5.155, 4.493, 13.518], [-2.9, 5.792, 13.529], [2.011, 2.668, 13.531], [3.866, 2.236, 14.79], [2.564, 4.493, 14.811], [-1.044, 5.36, 14.81], [-3.379, 4.017, 14.839], [0.232, 3.141, 14.84], [1.532, 0.89, 14.899], [2.571, 4.466, 17.164], [-3.379, 4.01, 17.176], [-4.677, 6.257, 17.205], [0.239, 3.123, 17.178], [-1.05, 5.358, 17.162], [-2.345, 7.602, 17.158], [-1.57, 3.568, 18.567], [-2.86, 5.809, 18.578], [2.055, 2.675, 18.57], [0.759, 4.914, 18.574], [-0.537, 7.151, 18.572], [-0.28, 1.327, 18.584], [2.568, 4.47, 19.97], [-3.382, 4.018, 19.97], [-4.674, 6.258, 19.97], [0.241, 3.124, 19.971], [-1.052, 5.361, 19.971], [-2.346, 7.601, 19.969]]}, "structure_relaxed_in_r2scan": {"lattice_angstrom": [[4.659, 2.69, 0.0], [-6.212, 5.38, 0.0], [0.595, 1.842, 38.084]], "species": ["Si", "Si", "Si", "Si", "Si", "Si", "Fe", "Fe", "Fe", "Fe", "Fe", "Fe", "Si", "Si", "Si", "Si", "Si", "Si", "Fe", "Al", "Al", "Al", "Al", "Al", "N", "N", "N", "N", "N", "Al", "Al", "Al", "Al", "Al", "N", "N", "N", "N", "N", "Al", "Al", "Al", "Al", "Al", "N", "N", "N", "N", "N", "Al", "Al", "Al", "Al", "Al", "N", "N", "N", "N", "N", "Al", "Al", "Al", "Al", "Al", "N", "N", "N", "N", "N", "Al", "Al", "Al", "Al", "Al", "N", "N", "N", "N", "N", "Al", "Al", "Al", "Al", "Al", "N", "N", "N", "N", "N", "Al", "Al", "Al", "Al", "Al", "N", "N", "N", "N", "N", "Al", "Al", "Al", "Al", "Al", "N", "N", "N", "N", "N", "Si", "Si", "Si", "Si", "Si", "Fe", "Fe", "Fe", "Fe", "Fe", "Fe", "Si", "Si", "Si", "Si", "Si", "Si", "Si", "Si", "Si", "Si", "Si", "Si", "Fe", "Fe", "Fe", "Fe", "Fe", "Fe", "Si", "Si", "Si", "Si", "Si", "Si"], "cartesian_positions_angstrom": [[-2.949, 5.757, -15.758], [1.958, 2.637, -15.759], [-1.658, 3.525, -15.751], [0.671, 4.871, -15.75], [-0.365, 1.296, -15.757], [-0.612, 7.105, -15.756], [-2.431, 7.563, -14.456], [0.135, 3.106, -14.393], [-3.454, 3.945, -14.392], [-4.759, 6.219, -14.394], [2.482, 4.415, -14.308], [-1.146, 5.323, -14.307], [-0.353, 1.277, -12.955], [-0.624, 7.126, -12.957], [1.968, 2.65, -12.957], [-2.931, 5.76, -12.953], [-1.648, 3.492, -12.823], [0.647, 4.897, -12.824], [-4.73, 6.236, -11.748], [0.066, 5.365, -10.335], [-1.532, 2.753, -10.336], [1.544, 2.733, -10.255], [-3.071, 5.35, -10.257], [4.614, 2.664, -10.238], [3.094, 3.623, -9.684], [-1.526, 6.247, -9.684], [-4.657, 6.276, -9.662], [0.008, 3.597, -9.642], [-3.092, 3.587, -9.643], [3.1, 3.602, -7.776], [-1.542, 6.263, -7.776], [-0.002, 3.588, -7.761], [-3.105, 3.583, -7.762], [1.555, 0.897, -7.771], [-1.556, 8.067, -7.19], [-3.105, 5.383, -7.171], [1.557, 2.688, -7.171], [-1.552, 2.692, -7.157], [0.003, 5.379, -7.157], [-3.105, 5.381, -5.275], [-1.552, 2.69, -5.269], [0.001, 5.38, -5.269], [-0.002, -0.001, -5.284], [1.554, 2.69, -5.275], [1.551, 0.895, -4.679], [-3.105, 3.588, -4.673], [-1.554, 6.278, -4.676], [3.107, 3.585, -4.676], [0.002, 3.586, -4.673], [1.553, 0.897, -2.781], [-3.106, 3.586, -2.781], [-1.553, 6.276, -2.781], [3.106, 3.586, -2.781], [0.0, 3.586, -2.781], [-3.106, 5.38, -2.193], [-1.553, 2.69, -2.193], [0.0, 5.38, -2.193], [0.0, 0.0, -2.193], [1.553, 2.69, -2.193], [-3.106, 5.38, -0.294], [-1.553, 2.69, -0.294], [0.0, 5.38, -0.294], [0.0, 0.0, -0.294], [1.553, 2.69, -0.294], [1.553, 0.897, 0.294], [-3.106, 3.586, 0.294], [-1.553, 6.276, 0.294], [3.106, 3.586, 0.294], [0.0, 3.586, 0.294], [1.553, 0.897, 2.193], [-3.106, 3.586, 2.193], [-1.553, 6.276, 2.193], [3.106, 3.586, 2.193], [0.0, 3.586, 2.193], [-3.106, 5.38, 2.781], [-1.553, 2.69, 2.781], [0.0, 5.38, 2.781], [0.0, 0.0, 2.781], [1.553, 2.69, 2.781], [-3.105, 5.384, 4.681], [-1.55, 2.688, 4.675], [-0.0, 5.382, 4.675], [0.0, 0.0, 4.674], [1.558, 2.688, 4.681], [1.546, 0.892, 5.285], [-3.104, 3.589, 5.267], [-1.55, 6.282, 5.286], [3.113, 3.586, 5.286], [0.003, 3.586, 5.267], [0.01, 3.583, 7.155], [-3.104, 3.596, 7.155], [1.538, 0.887, 7.185], [3.119, 3.586, 7.188], [-1.546, 6.287, 7.188], [1.564, 2.684, 7.75], [-3.105, 5.391, 7.751], [0.016, 5.368, 7.756], [-1.555, 2.709, 7.756], [4.65, 2.684, 7.856], [-3.102, 5.414, 9.634], [1.584, 2.674, 9.633], [0.048, 5.337, 9.643], [-1.565, 2.751, 9.642], [-1.567, 8.06, 9.819], [-3.147, 3.663, 10.226], [0.046, 3.511, 10.226], [3.042, 3.684, 10.275], [-1.499, 6.172, 10.276], [-4.64, 6.286, 10.261], [-3.351, 3.938, 12.059], [0.183, 3.196, 12.059], [2.746, 4.128, 12.079], [-1.259, 5.69, 12.08], [1.55, 0.894, 12.13], [0.744, 4.914, 13.336], [-1.583, 3.564, 13.336], [-0.254, 1.358, 13.495], [-5.16, 4.477, 13.498], [-2.903, 5.776, 13.501], [2.0, 2.665, 13.504], [3.856, 2.225, 14.791], [2.558, 4.474, 14.809], [-1.057, 5.355, 14.809], [-3.386, 4.004, 14.827], [0.222, 3.132, 14.827], [1.526, 0.88, 14.877], [2.562, 4.469, 17.164], [-3.39, 4.018, 17.174], [-4.686, 6.261, 17.195], [0.23, 3.125, 17.174], [-1.062, 5.365, 17.164], [-2.355, 7.607, 17.154], [-1.58, 3.572, 18.567], [-2.872, 5.814, 18.587], [2.045, 2.677, 18.573], [0.749, 4.917, 18.58], [-0.546, 7.158, 18.575], [-0.287, 1.33, 18.59], [2.559, 4.472, 19.984], [-3.391, 4.021, 19.986], [-4.683, 6.261, 19.987], [0.231, 3.127, 19.985], [-1.062, 5.365, 19.986], [-2.355, 7.604, 19.986]]}}, {"contact_face": "(001)", "contact_strains_percent": [4.0, -4.4], "area_angstrom2": 50.1, "formula": "Al54Fe23N54Si41", "electron_barrier_eV": 0.57, "hole_barrier_eV": 5.04, "interface_energy_J_per_m2": 1.72, "rough_electron_barrier_at_the_opposite_face_eV": 2.12, "k_mesh": [4, 4, 1], "largest_force_eV_per_angstrom": 0.036, "relaxation_settled": true, "thickest_mixed_layer_angstrom": 0.0, "contact_atoms": 64, "contact_atoms_over_3.6_angstrom_from_the_semiconductors": 42, "structure_from_the_learned_potential": {"lattice_angstrom": [[-3.106, 5.38, 0.0], [-6.212, -5.38, 0.0], [-0.306, -3.096, 38.08]], "species": ["Si", "Si", "Si", "Si", "Si", "Si", "Si", "Fe", "Fe", "Fe", "Fe", "Fe", "Fe", "Fe", "Si", "Si", "Si", "Si", "Si", "Si", "Si", "Fe", "Fe", "Al", "Al", "Al", "Al", "Al", "Al", "N", "N", "N", "N", "N", "N", "Al", "Al", "Al", "Al", "Al", "Al", "N", "N", "N", "N", "N", "N", "Al", "Al", "Al", "Al", "Al", "Al", "N", "N", "N", "N", "N", "N", "Al", "Al", "Al", "Al", "Al", "Al", "N", "N", "N", "N", "N", "N", "Al", "Al", "Al", "Al", "Al", "Al", "N", "N", "N", "N", "N", "N", "Al", "Al", "Al", "Al", "Al", "Al", "N", "N", "N", "N", "N", "N", "Al", "Al", "Al", "Al", "Al", "Al", "N", "N", "N", "N", "N", "N", "Al", "Al", "Al", "Al", "Al", "Al", "N", "N", "N", "N", "N", "N", "Al", "Al", "Al", "Al", "Al", "Al", "N", "N", "N", "N", "N", "N", "Si", "Si", "Si", "Si", "Si", "Si", "Fe", "Fe", "Fe", "Fe", "Fe", "Fe", "Fe", "Si", "Si", "Si", "Si", "Si", "Si", "Si", "Si", "Si", "Si", "Si", "Si", "Si", "Si", "Fe", "Fe", "Fe", "Fe", "Fe", "Fe", "Fe", "Si", "Si", "Si", "Si", "Si", "Si", "Si"], "cartesian_positions_angstrom": [[-7.135, -0.81, -15.791], [-3.532, -0.072, -15.793], [-2.239, 2.246, -15.784], [-6.215, -4.657, -15.782], [-4.888, -2.365, -15.777], [-4.463, 3.784, -15.774], [-5.769, 1.489, -15.762], [-5.331, -0.438, -14.505], [-1.775, 0.363, -14.433], [-2.695, 4.135, -14.43], [-6.696, -2.704, -14.415], [-7.569, 1.087, -14.424], [-3.106, -1.972, -14.414], [-3.971, 1.823, -14.348], [-7.091, -0.77, -12.996], [-6.273, -4.705, -12.983], [-3.563, -0.086, -12.971], [-4.971, -2.39, -12.964], [-4.425, 3.775, -12.963], [-5.738, 1.508, -12.936], [-2.19, 2.291, -12.837], [-7.585, 1.044, -11.776], [-3.147, -1.934, -11.768], [-1.596, 2.671, -10.301], [-6.21, -5.372, -10.278], [-3.09, -0.001, -10.261], [-6.178, -0.008, -10.208], [-4.636, 2.674, -10.203], [-4.725, -2.65, -10.114], [-1.547, 0.887, -9.691], [-3.106, 3.599, -9.68], [-4.622, 0.883, -9.655], [-7.764, 0.903, -9.646], [-6.275, -1.784, -9.648], [-3.11, -1.795, -9.636], [-1.55, 0.894, -7.755], [-3.102, 3.592, -7.748], [-4.643, 0.891, -7.726], [-7.762, 0.896, -7.72], [-6.24, -1.79, -7.721], [-3.1, -1.792, -7.713], [-4.667, -2.684, -7.192], [-9.315, 0.002, -7.184], [-4.654, 2.688, -7.184], [-6.208, 0.004, -7.18], [-3.095, -0.004, -7.174], [-1.564, 2.681, -7.176], [-6.21, 0.002, -5.256], [-4.654, 2.69, -5.26], [-4.662, -2.688, -5.258], [-3.1, 0.0, -5.256], [-7.769, -2.694, -5.26], [-0.001, -0.0, -5.262], [-7.765, 0.898, -4.695], [-3.106, -1.796, -4.696], [-6.215, -1.794, -4.695], [-4.656, 0.896, -4.693], [-3.107, 3.587, -4.691], [-1.551, 0.895, -4.688], [-7.765, 0.897, -2.781], [-3.106, -1.793, -2.781], [-6.212, -1.793, -2.781], [-4.659, 0.897, -2.781], [-3.106, 3.586, -2.781], [-1.553, 0.897, -2.781], [-6.212, 0.0, -2.193], [-4.659, 2.69, -2.193], [-4.659, -2.69, -2.193], [-3.106, 0.0, -2.193], [-7.765, -2.69, -2.193], [0.0, 0.0, -2.193], [-6.212, 0.0, -0.294], [-4.659, 2.69, -0.294], [-4.659, -2.69, -0.294], [-3.106, 0.0, -0.294], [-7.765, -2.69, -0.294], [0.0, 0.0, -0.294], [-7.765, 0.897, 0.294], [-3.106, -1.793, 0.294], [-6.212, -1.793, 0.294], [-4.659, 0.897, 0.294], [-3.106, 3.586, 0.294], [-1.553, 0.897, 0.294], [-7.765, 0.897, 2.193], [-3.106, -1.793, 2.193], [-6.212, -1.793, 2.193], [-4.659, 0.897, 2.193], [-3.106, 3.586, 2.193], [-1.553, 0.897, 2.193], [-6.212, 0.0, 2.781], [-4.659, 2.69, 2.781], [-4.659, -2.69, 2.781], [-3.106, 0.0, 2.781], [-7.765, -2.69, 2.781], [0.0, 0.0, 2.781], [-6.213, -0.002, 4.666], [-4.662, 2.691, 4.663], [-4.655, -2.691, 4.662], [-3.106, 0.0, 4.662], [-7.76, -2.689, 4.662], [0.002, 0.001, 4.664], [-7.765, 0.898, 5.3], [-3.111, -1.791, 5.299], [-6.203, -1.797, 5.295], [-4.661, 0.896, 5.28], [-3.106, 3.584, 5.278], [-1.553, 0.898, 5.283], [-3.11, 3.58, 7.144], [-4.667, 0.896, 7.147], [-1.552, 0.905, 7.151], [-6.191, -1.798, 7.17], [-3.115, -1.787, 7.177], [-7.767, 0.894, 7.179], [-4.67, 2.683, 7.778], [-7.754, -2.673, 7.781], [-3.12, 5.362, 7.788], [-6.211, -0.005, 7.797], [-3.106, 0.024, 7.799], [-4.644, -2.702, 7.873], [-4.694, 2.668, 9.627], [-7.732, -2.644, 9.633], [-3.152, 5.324, 9.64], [-6.22, -0.02, 9.653], [-3.097, 0.084, 9.656], [-4.623, -2.709, 9.768], [-3.146, 3.484, 10.279], [-1.493, 0.986, 10.282], [-3.037, -1.691, 10.312], [-4.704, 0.885, 10.31], [-7.817, 0.781, 10.316], [-6.166, -1.777, 10.333], [-2.745, -1.311, 12.071], [-8.078, 0.386, 12.076], [-3.329, 3.174, 12.073], [-1.279, 1.282, 12.073], [-4.788, 0.785, 12.13], [-6.058, -1.677, 12.145], [-0.757, -0.456, 13.369], [-2.977, 1.081, 13.444], [-7.859, -1.983, 13.457], [-5.695, -3.498, 13.509], [-5.139, 2.595, 13.515], [-4.333, -1.19, 13.534], [-6.498, 0.29, 13.535], [-3.864, -3.136, 14.787], [-2.502, -0.821, 14.814], [-8.328, -0.073, 14.817], [-1.222, 1.493, 14.833], [-3.401, 2.992, 14.835], [-4.724, 0.69, 14.878], [-6.103, -1.585, 14.88], [-3.412, 3.003, 17.18], [-1.206, 1.462, 17.18], [-8.31, -0.073, 17.168], [-4.742, 0.695, 17.194], [-2.521, -0.841, 17.165], [-6.092, -1.611, 17.196], [-3.865, -3.148, 17.152], [-2.975, 1.077, 18.578], [-0.758, -0.457, 18.572], [-7.861, -1.993, 18.581], [-4.304, -1.229, 18.564], [-5.195, 2.617, 18.557], [-5.638, -3.532, 18.568], [-6.529, 0.311, 18.567], [-3.43, 3.006, 19.959], [-1.203, 1.472, 19.958], [-8.301, -0.07, 19.963], [-4.755, 0.7, 19.958], [-2.537, -0.836, 19.957], [-6.077, -1.601, 19.967], [-3.859, -3.141, 19.949]]}, "structure_relaxed_in_r2scan": {"lattice_angstrom": [[-3.106, 5.38, 0.0], [-6.212, -5.38, 0.0], [-0.296, -3.109, 38.09]], "species": ["Si", "Si", "Si", "Si", "Si", "Si", "Si", "Fe", "Fe", "Fe", "Fe", "Fe", "Fe", "Fe", "Si", "Si", "Si", "Si", "Si", "Si", "Si", "Fe", "Fe", "Al", "Al", "Al", "Al", "Al", "Al", "N", "N", "N", "N", "N", "N", "Al", "Al", "Al", "Al", "Al", "Al", "N", "N", "N", "N", "N", "N", "Al", "Al", "Al", "Al", "Al", "Al", "N", "N", "N", "N", "N", "N", "Al", "Al", "Al", "Al", "Al", "Al", "N", "N", "N", "N", "N", "N", "Al", "Al", "Al", "Al", "Al", "Al", "N", "N", "N", "N", "N", "N", "Al", "Al", "Al", "Al", "Al", "Al", "N", "N", "N", "N", "N", "N", "Al", "Al", "Al", "Al", "Al", "Al", "N", "N", "N", "N", "N", "N", "Al", "Al", "Al", "Al", "Al", "Al", "N", "N", "N", "N", "N", "N", "Al", "Al", "Al", "Al", "Al", "Al", "N", "N", "N", "N", "N", "N", "Si", "Si", "Si", "Si", "Si", "Si", "Fe", "Fe", "Fe", "Fe", "Fe", "Fe", "Fe", "Si", "Si", "Si", "Si", "Si", "Si", "Si", "Si", "Si", "Si", "Si", "Si", "Si", "Si", "Fe", "Fe", "Fe", "Fe", "Fe", "Fe", "Fe", "Si", "Si", "Si", "Si", "Si", "Si", "Si"], "cartesian_positions_angstrom": [[-7.131, -0.818, -15.801], [-3.534, -0.05, -15.8], [-2.238, 2.252, -15.776], [-6.218, -4.66, -15.791], [-4.885, -2.362, -15.784], [-4.455, 3.798, -15.786], [-5.762, 1.492, -15.772], [-5.328, -0.434, -14.523], [-1.77, 0.365, -14.417], [-2.694, 4.144, -14.42], [-6.674, -2.698, -14.394], [-7.568, 1.088, -14.424], [-3.094, -1.971, -14.414], [-3.98, 1.825, -14.319], [-7.073, -0.799, -13.006], [-6.278, -4.697, -12.984], [-3.576, -0.066, -12.993], [-4.938, -2.4, -12.967], [-4.408, 3.769, -12.958], [-5.766, 1.511, -12.95], [-2.186, 2.289, -12.874], [-7.59, 0.994, -11.771], [-3.151, -1.879, -11.763], [-1.609, 2.67, -10.37], [-6.223, -5.376, -10.32], [-3.098, 0.017, -10.291], [-6.162, -0.03, -10.272], [-4.637, 2.687, -10.267], [-4.736, -2.657, -10.175], [-1.553, 0.893, -9.677], [-3.108, 3.601, -9.671], [-4.632, 0.899, -9.657], [-7.756, 0.895, -9.66], [-6.279, -1.801, -9.652], [-3.12, -1.79, -9.648], [-1.55, 0.896, -7.783], [-3.102, 3.592, -7.779], [-4.648, 0.897, -7.763], [-7.76, 0.892, -7.774], [-6.239, -1.798, -7.759], [-3.104, -1.791, -7.764], [-4.664, -2.689, -7.181], [-9.313, 0.004, -7.172], [-4.657, 2.693, -7.172], [-6.208, 0.001, -7.172], [-3.099, -0.002, -7.165], [-1.564, 2.683, -7.161], [-6.211, 0.0, -5.275], [-4.658, 2.691, -5.276], [-4.661, -2.69, -5.279], [-3.103, -0.0, -5.273], [-7.769, -2.693, -5.272], [0.0, 0.001, -5.277], [-7.764, 0.897, -4.677], [-3.108, -1.795, -4.677], [-6.213, -1.794, -4.678], [-4.658, 0.897, -4.676], [-3.108, 3.588, -4.674], [-1.552, 0.895, -4.672], [-7.765, 0.897, -2.781], [-3.106, -1.793, -2.781], [-6.212, -1.793, -2.781], [-4.659, 0.897, -2.781], [-3.106, 3.586, -2.781], [-1.553, 0.897, -2.781], [-6.212, 0.0, -2.193], [-4.659, 2.69, -2.193], [-4.659, -2.69, -2.193], [-3.106, 0.0, -2.193], [-7.765, -2.69, -2.193], [0.0, 0.0, -2.193], [-6.212, 0.0, -0.294], [-4.659, 2.69, -0.294], [-4.659, -2.69, -0.294], [-3.106, 0.0, -0.294], [-7.765, -2.69, -0.294], [0.0, 0.0, -0.294], [-7.765, 0.897, 0.294], [-3.106, -1.793, 0.294], [-6.212, -1.793, 0.294], [-4.659, 0.897, 0.294], [-3.106, 3.586, 0.294], [-1.553, 0.897, 0.294], [-7.765, 0.897, 2.193], [-3.106, -1.793, 2.193], [-6.212, -1.793, 2.193], [-4.659, 0.897, 2.193], [-3.106, 3.586, 2.193], [-1.553, 0.897, 2.193], [-6.212, 0.0, 2.781], [-4.659, 2.69, 2.781], [-4.659, -2.69, 2.781], [-3.106, 0.0, 2.781], [-7.765, -2.69, 2.781], [0.0, 0.0, 2.781], [-6.216, -0.0, 4.68], [-4.666, 2.693, 4.677], [-4.657, -2.69, 4.676], [-3.109, 0.002, 4.675], [-7.762, -2.687, 4.677], [-0.001, 0.003, 4.677], [-7.769, 0.9, 5.29], [-3.114, -1.788, 5.287], [-6.204, -1.795, 5.282], [-4.664, 0.898, 5.267], [-3.109, 3.586, 5.265], [-1.555, 0.899, 5.27], [-3.114, 3.582, 7.153], [-4.671, 0.9, 7.156], [-1.553, 0.909, 7.161], [-6.188, -1.796, 7.18], [-3.12, -1.781, 7.189], [-7.773, 0.897, 7.194], [-4.675, 2.686, 7.747], [-7.756, -2.667, 7.744], [-3.126, 5.363, 7.762], [-6.214, -0.002, 7.766], [-3.108, 0.032, 7.768], [-4.644, -2.698, 7.848], [-4.709, 2.674, 9.63], [-7.736, -2.634, 9.626], [-3.167, 5.323, 9.653], [-6.231, -0.014, 9.656], [-3.104, 0.1, 9.66], [-4.622, -2.703, 9.8], [-3.152, 3.48, 10.216], [-1.501, 1.001, 10.228], [-3.038, -1.672, 10.275], [-4.716, 0.89, 10.249], [-7.825, 0.784, 10.267], [-6.174, -1.769, 10.276], [-2.702, -1.256, 12.078], [-8.107, 0.351, 12.065], [-3.328, 3.133, 12.048], [-1.259, 1.316, 12.055], [-4.784, 0.779, 12.11], [-6.054, -1.686, 12.134], [-0.735, -0.466, 13.266], [-2.964, 1.054, 13.394], [-7.855, -2.026, 13.419], [-5.686, -3.518, 13.496], [-5.119, 2.585, 13.487], [-4.32, -1.203, 13.512], [-6.494, 0.254, 13.486], [-3.851, -3.157, 14.788], [-2.485, -0.852, 14.808], [-8.321, -0.086, 14.81], [-1.213, 1.458, 14.829], [-3.391, 2.971, 14.831], [-4.72, 0.667, 14.853], [-6.098, -1.608, 14.861], [-3.401, 2.986, 17.169], [-1.196, 1.448, 17.168], [-8.298, -0.084, 17.155], [-4.734, 0.683, 17.176], [-2.513, -0.855, 17.155], [-6.082, -1.623, 17.179], [-3.854, -3.16, 17.138], [-2.962, 1.064, 18.572], [-0.747, -0.47, 18.567], [-7.851, -2.004, 18.574], [-4.295, -1.237, 18.554], [-5.185, 2.603, 18.549], [-5.627, -3.542, 18.557], [-6.518, 0.296, 18.562], [-3.421, 2.987, 19.96], [-1.187, 1.454, 19.957], [-8.288, -0.09, 19.966], [-4.742, 0.682, 19.96], [-2.526, -0.856, 19.963], [-6.066, -1.62, 19.969], [-3.85, -3.16, 19.95]]}}], "notes_on_the_results": {"notes": ["the search could add or remove atoms at the chemical potentials given, as if from a reservoir, and the interface energy includes what that gained; had the two crystals been their only source, with pure elements left over, the same cells would give 1.78 J/m², or less if those elements reacted in turn"]}, "run_times": ["structure search with the learned potential PET-MAD, 3 runs (144 to 199 atoms): 728 to 983 s each on 16 vCPUs (AMD EPYC, Intel Xeon).", "r²SCAN relaxation in our DFT code, 3 runs (144 to 199 atoms): 112 to 935 s each on 16 vCPUs (AMD EPYC, Intel Xeon).", "r²SCAN single point in our DFT code (199 atoms): 2,487 s on 16 vCPUs (Intel Xeon).", "r²SCAN single point in our DFT code, 2 runs (144 to 172 atoms): 104 to 119 s each on 16 vCPUs (AMD EPYC)."]}